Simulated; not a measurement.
{"formula": "CaBiF5", "space_group": "C2/c", "property": "Bader charges", "method": {"name": "r²SCAN, with Bader's analysis of the density", "program": "our DFT code", "known_error": "In our tests on over 100 crystals, our DFT code's and VASP's mean charges of an element differed by 0.01 e in the median, and by about 0.3 e at most, in perchlorates, where our DFT code's match a calculation with all the electrons."}, "notes": ["A Bader charge is not an oxidation state: in a salt it's usually smaller, and in an alloy it also counts how the atoms share the space.", "Our own script averages the atoms' charges, and gives any maximum of the density on a bond between two like atoms of a non-metal or metalloid to those atoms.", "The values leave out spin–orbit coupling.", "The remaining notes are on the crystal's structure and ground state.", "Without spin–orbit coupling, the gap in r²SCAN of a compound of Pb, Bi or Po can be far wider than the real one, as it is in PbTe and Bi₂Te₃.", "With spin–orbit coupling a gap in r²SCAN is usually too narrow, so it needn't be nearer the real one than the gap without."], "caution": "The crystal's structure or ground state is in some doubt; see the notes after the results.", "values": {"mean_charges_e": {"Ca": 1.71, "Bi": 2.27, "F": -0.8}, "mean_basin_volumes_Å3": {"Ca": 12.3, "Bi": 18.2, "F": 18.4}}, "structure": {"cell": {"a": 9.687, "b": 7.099, "c": 8.332, "beta": 114.63}, "sites": [["Ca", "4e", 0, 0.4699, 0.25], ["Bi", "4a", 0, 0, 0], ["F", "4e", 0, 0.1358, 0.25], ["F", "8f", 0.0138, 0.3135, 0.9569], ["F", "8f", 0.2497, 0.4672, 0.3643]], "relaxed_in": "r²SCAN", "starting_structure": "a calculated one from the Alexandria database"}, "ground_state": {"method": "r²SCAN", "program": "our DFT code", "energy_above_hull_meV_per_atom": 137, "magnetic_order": "none"}, "notes_on_the_results": {"notes": ["The basins leave out 6% of the cell, where the density is under 0.001 electrons per bohr³.", "The remaining notes are on the crystal's structure and ground state.", "Another structure of this formula, one from the Materials Project in space group P2_1/c, lies 99 meV per atom below the crystal."]}, "run_times": {"this_property": ["Our DFT code, r²SCAN single point with Bader charges (14 atoms, 144 k-points): 28 s on 4 vCPUs (AMD EPYC)."]}}